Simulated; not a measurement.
{"formula": "Ag2CdGeSe4", "space_group": "I-42m", "property": "infrared spectrum", "method": {"name": "r²SCAN+rVV10, from the harmonic vibrations at Γ and the Born charges, with the response to a field in r²SCAN", "program": "dft", "known_error": "In our tests of r²SCAN on 200 measured infrared and Raman lines of 41 crystals, half of the frequencies were within 1.6% and nine in ten within 7%, soft ones worst, but no intensity was compared with a measurement."}, "notes": ["By symmetry, the optical modes are 2A1 + 2B1, seen in Raman spectra alone; 4B2 + 6E, seen in both Raman and infrared spectra; and A2, seen in neither.", "Only a few kinds of bond are examined in naming a mode's motion, so it may also stretch others.", "The lines are at their harmonic, transverse frequencies. Stability away from Γ wasn't calculated. Intensities are areas, averaged over directions and for a mole of the formula as it's written. A relative one has the largest as 100, and is null where symmetry forbids the line. Brackets give the direction of the field that is absorbed. Only the main shares of the kinetic energy are given.", "The remaining notes are on the crystal's structure and ground state.", "r²SCAN+rVV10 puts Cu's and Ag's filled d levels too high, so such a compound's gap is typically 0.6 to 1.1 eV too narrow, and can close."], "caution": "Some of these results are doubtful; see the notes after them.", "structure": {"cell": {"a": 5.856, "c": 12.126}, "sites": [["Ag", "4d", 0, 0.5, 0.25], ["Cd", "2a", 0, 0, 0], ["Ge", "2b", 0, 0, 0.5], ["Se", "8i", 0.2286, 0.2286, 0.3812]], "relaxed_in": "r²SCAN+rVV10", "starting_structure": "a calculated one, made by putting other elements into a structure from the Materials Project or the Crystallography Open Database and relaxing it with the learned potential PET-OMat"}, "values": {"infrared_active_lines": 10, "strongest_line_cm-1": null}, "ground_state": {"method": "r²SCAN+rVV10", "program": "dft", "energy_above_hull_meV_per_atom": 21, "magnetic_order": "none"}, "notes_on_the_results": {"notes": ["In r²SCAN+rVV10 the least direct gap is only 0.28 eV, under our limit of 0.3 eV, below which the response to a field may not be converged. So the spectrum's numbers are only as calculated, and none but the number of lines counts as a value.", "The Born charges, as means over directions and each element's atoms, are 1.25 for Ag, 2.39 for Cd, 2.71 for Ge and −1.90 for Se. A line's dipole needn't follow from the mean Born charges, since their principal values run from 1.61 to 2.78 for Cd and from −2.94 to −1.17 for Se.", "The highest longitudinal wave lies at 283 cm⁻¹."]}, "run_times": {"this_property": ["r²SCAN+rVV10 finite-difference Γ-point phonons with their ground state (8 atoms, 200 k-points): 77 s on 16 vCPUs (AMD EPYC).", "r²SCAN DFPT permittivity and Born charges with their ground state (8 atoms, 200 k-points, further k-points of its own for the field's response): 43 s on 16 vCPUs (AMD EPYC).", "Together these used 32 vCPU-minutes."]}}